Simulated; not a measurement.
{"formula": "Rb5SbS4Br2", "space_group": "Amm2", "property": "orbital make-up of the electronic states", "method": {"name": "r²SCAN+rVV10, with Löwdin's projections of the states", "program": "our DFT code", "known_error": "In our tests on 61 crystals, our DFT code and VASP agreed within 0.05 eV on a centre and 1 point on a share nine times in ten, but another choice of orbitals often changes a share by 10 to 60% of itself, and typically moves a centre by 0.1 eV, or by 0.3 for an early metal's d and 0.7 for a metal's p."}, "notes": ["Our DFT code projects the states on free atoms' orbitals, made orthogonal by Löwdin's method, and our own script averages over energy, so counts and shares are approximate.", "A shell's centre is the mean energy of the middle 80% of its filled states, over all its element's atoms, and its marks are the means around their 10% and 90% points. Its count includes its share of the bonds, so a formally empty shell has one too.", "Energies are from the valence-band top, and states are counted down to −17 eV. A shell may have gaps between its marks, so its centre is a mean and needn't be a level. Weight in a distant band can pull a mark far out, and the centre too.", "The shares of the highest filled and the lowest empty state are means over any states that are degenerate with them. Those within 0.3 eV can differ, since a flatter band nearby can outweigh that state.", "The rest of the states lies in shells that aren't named, such as most elements' outer s, or in no orbital, as between the atoms. At the lowest empty state it is so large that the named shells are a poor description. Most metals' empty p shells aren't projected on, so their neighbours' counts and shares take in part of that weight.", "These states are calculated without spin–orbit coupling, which would split Br 4p, Rb 4p and Sb 5p.", "The remaining notes are on the crystal's structure and ground state.", "The gap in r²SCAN+rVV10 is typically 20 to 30% too narrow, by our tests."], "values": {"filled_shells": {"Rb 4p": {"electrons_per_atom": 6.0, "centre_eV": -9.95, "lower_mark_eV": -10.1, "upper_mark_eV": -9.8}, "Sb 5s": {"electrons_per_atom": 1.3, "centre_eV": -10.09, "lower_mark_eV": -13.2, "upper_mark_eV": -6.8}, "Sb 5p": {"electrons_per_atom": 2.5, "centre_eV": null, "lower_mark_eV": null, "upper_mark_eV": -2.9}, "S 3p": {"electrons_per_atom": 4.9, "centre_eV": -1.07, "lower_mark_eV": null, "upper_mark_eV": -0.2}, "Br 4p": {"electrons_per_atom": 5.8, "centre_eV": -1.51, "lower_mark_eV": -1.9, "upper_mark_eV": -0.9}}, "shares_within_0.3_eV_of_the_valence_band_top_percent": {"S 3p": 97, "Br 4p": 1, "the rest": 3}, "shares_within_0.3_eV_of_the_conduction_band_bottom_percent": {"S 3p": 56, "Sb 5s": 27, "the rest": 16}, "shares_of_the_highest_filled_state_percent": {"S 3p": 97, "Br 4p": 1, "the rest": 2}, "shares_of_the_lowest_empty_state_percent": {"S 3p": 40, "Sb 5s": 17, "Sb 5p": 1, "the rest": 43}}, "structure": {"cell": {"a": 10.108, "b": 11.038, "c": 7.954}, "sites": [["Rb", "2a", 0, 0, 0], ["Rb", "8f", 0.2664, 0.1915, 0.4679], ["Sb", "2b", 0.5, 0, 0.9461], ["S", "4c", 0.3101, 0, 0.1157], ["S", "4e", 0.5, 0.1686, 0.7676], ["Br", "4d", 0, 0.2288, 0.7224]], "relaxed_in": "r²SCAN+rVV10", "starting_structure": "a calculated one from the Alexandria database"}, "ground_state": {"method": "r²SCAN+rVV10", "program": "our DFT code", "energy_above_hull_meV_per_atom": 55, "magnetic_order": "none"}, "notes_on_the_results": {"notes": ["Part of Sb 5p lies far down, among the s bands, which pull its lower mark down to −11.5 eV, and can pull its centre too, which comes out at −5.31 eV, so neither is given as a value.", "Part of S 3p lies far down, among the s bands, which pull its lower mark down to −3.7 eV, so that isn't given as a value.", "The highest energy at which Rb 4p holds most of the states is −9.71 eV, and the next band begins 2.80 eV above that."]}, "run_times": {"this_property": ["Our DFT code, r²SCAN+rVV10 single point with density of states (12 atoms, 48 k-points, 486-point k-mesh for the density of states): 45 s on 16 vCPUs (Intel Xeon)."]}}